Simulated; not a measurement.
{"formula": "Bi2SbSe4", "space_group": "C2/m", "property": "relaxed structure and formation energy", "method": {"name": "r²SCAN+rVV10", "program": "dft", "known_error": "On compounds with a large volume per atom in our tests, it missed measured formation enthalpies by 0.06 eV per atom and volumes by 1.7% on average. Its competing phases and elements may have used any of our builds. Put on one zero, their energies agreed within 0.13 meV per atom in nine of ten, but about one magnetic run in fifty ended in another state."}, "notes": ["A learned potential took the relaxation's first steps, and DFT finished it. No distortion of lower symmetry was looked for, except any that an order of spins or orbitals brings, so the crystal may be unstable against one.", "The values with spin–orbit coupling rest on a further run, with no atom moved. All the others leave it out. In our tests on four compounds of Pb, formation energies lay 0.12 eV per atom below measured enthalpies on average without the coupling, and 0.03 below with it.", "The hull is built from a list of measured and predicted phases of these elements, in the same method. Most of those were relaxed by a learned potential and then loosely by DFT, which in a few left the potential's cell as it was.", "Without spin–orbit coupling, which lowers free atoms of Tl, Pb, Bi and Po, the cohesive energy is too high.", "The states at the Fermi level are averaged over about 0.1 eV.", "A label such as Se1 counts that element's sites, in the structure's order.", "The formation energy is relative to rhombohedral Bi, rhombohedral Sb and trigonal Se.", "Our list of phases has no other structure of this formula, so none was compared."], "structure": {"cell": {"a": 15.426, "b": 4.018, "c": 7.391, "beta": 113.3}, "sites": [["Bi", "4i", 0.2676, 0, 0.2806], ["Sb", "2a", 0, 0, 0], ["Se", "4i", 0.1246, 0, 0.4493], ["Se", "4i", 0.3749, 0, 0.0246]], "relaxed_in": "r²SCAN+rVV10", "before_relaxation": {"source": "a calculated one from the Alexandria database", "space_group": "C2/m", "cell": {"a": 15.563, "b": 4.123, "c": 7.491, "beta": 114.21}, "sites": [["Bi", "4i", 0.2659, 0, 0.28], ["Sb", "2a", 0, 0, 0], ["Se", "4i", 0.1265, 0, 0.447], ["Se", "4i", 0.3739, 0, 0.018]]}}, "values": {"formation_energy_eV_per_atom": -0.253, "energy_above_hull_meV_per_atom": 129, "cohesive_energy_eV_per_atom": 2.92, "band_gap_eV": 0.0, "states_at_fermi_level_per_eV_per_atom": 0.28, "unenhanced_sommerfeld_coefficient_mJ_per_K2_per_mol_of_atoms": 0.66, "density_g_per_cm3": 6.75, "volume_Å3_per_atom": 30.05, "magnetic_order": "none", "formation_energy_with_spin_orbit_eV_per_atom": -0.197, "band_gap_with_spin_orbit_eV": 0.0, "states_at_fermi_level_with_spin_orbit_per_eV_per_atom": 0.36, "dimensions_of_bonding": 3, "is_polar": false, "nearest_neighbours_Å": {"Sb–Se": 2.84, "Bi–Se": 2.86}, "neighbours": {"Bi": "6 Se at 2.86 to 3.17 Å [BiSe₆ octahedron, uneven bonds, angles 79 to 97°]", "Sb": "6 Se (4 at 2.84 and 2 at 3.11 Å) [SbSe₆ octahedron, angles 85 to 95°]", "Se1": "3 Bi (2 at 2.86 and 1 at 2.93 Å) and 1 Sb at 3.11 Å", "Se2": "2 Sb at 2.84 Å and 3 Bi (1 at 2.97 and 2 at 3.17 Å)"}, "shortest_distances_of_other_pairs_Å": {"Bi–Sb": 3.82}, "lowest_mixture_of_other_formulas": [{"formula": "Bi2Se3", "space_group": "R-3m", "share_of_atoms": 0.714, "formation_energy_eV_per_atom": -0.439, "structure_is_from": "the Materials Project"}, {"formula": "Sb2Se3", "space_group": "Pnma", "share_of_atoms": 0.238, "formation_energy_eV_per_atom": -0.289, "structure_is_from": "the Materials Project"}, {"formula": "Sb", "share_of_atoms": 0.048}], "energy_above_that_mixture_meV_per_atom": 129}, "notes_on_the_results": {"notes": ["Through its 6 Se, Bi shares a face with 1 Sb, edges with 6 Bi, and corners with 6 Sb. Through its 6 Se, Sb shares faces with 2 Bi, edges with 2 Sb, and corners with 12 Bi.", "No lower state came from starting with parallel or opposed spins."]}, "run_times": {"relaxation_and_ground_state": ["The learned potential PET-MAD, first guess at the structure, which DFT may not use (7 atoms): 11 s on 4 vCPUs (Intel Xeon).", "r²SCAN+rVV10 single point, 5 runs (7 atoms): from 10 s (160 k-points, light settings) to 13 s (48 k-points, spin-polarised) on 4 vCPUs (AMD EPYC), summing to 58 s.", "r²SCAN+rVV10 single point, 6 runs (spin-polarised, light settings): from 8 s (7 atoms, 160 k-points) to 16 s (14 atoms, 96 k-points) on 16 vCPUs (AMD EPYC), summing to 74 s.", "r²SCAN+rVV10 relaxation, 3 runs (7 atoms): from 12 s (200 k-points, 5 steps) to 34 s (432 k-points, 8 steps) on 16 vCPUs (AMD EPYC), summing to 61 s.", "r²SCAN+rVV10 single point with band energies (7 atoms, 240 k-points, bands at 282 k-points): 11 s on 16 vCPUs (AMD EPYC).", "r²SCAN+rVV10 single point with density of states (7 atoms, 80 k-points, 640-point k-mesh for the density of states): 9 s on 16 vCPUs (Intel Xeon).", "r²SCAN+rVV10+SOC single point with density of states (7 atoms, 80 k-points, 640-point k-mesh for the density of states): 24 s on 16 vCPUs (AMD EPYC).", "Together these used 52 vCPU-minutes."]}}